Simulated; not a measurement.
{"formula": "AgZnF6", "space_group": "R-3", "property": "orbital make-up of the electronic states", "method": {"name": "r²SCAN, with Löwdin's projections of the states", "program": "our DFT code", "known_error": "In our tests on 61 crystals, our DFT code and VASP agreed within 0.05 eV on a centre and 1 point on a share nine times in ten, but another choice of orbitals often changes a share by 10 to 60% of itself, and typically moves a centre by 0.1 eV, or by 0.3 for an early metal's d and 0.7 for a metal's p."}, "notes": ["Our DFT code projects the states on free atoms' orbitals, made orthogonal by Löwdin's method, and our own script averages over energy, so counts and shares are approximate.", "A shell's centre is the mean energy of the middle 80% of its filled states, over all its element's atoms, and its marks are the means around their 10% and 90% points. Its count includes its share of the bonds, so a formally empty shell has one too.", "What a shell has below the lowest energy that is counted, as in the 2s bands of N, O and F, is left out, so its count can be short.", "In our tests against measurement (in arXiv:1505.05245 and arXiv:2007.11150), r²SCAN put the d states of Zn and Cd 1.6 to 3.2 eV too high.", "Energies are from the valence-band top, and states are counted down to −12 eV, or −17 for Zn 3d. A shell may have gaps between its marks, so its centre is a mean and needn't be a level. Weight in a distant band can pull a mark far out, and the centre too.", "The shares of the highest filled and the lowest empty state are means over any states that are degenerate with them. Those within 0.3 eV can differ, since a flatter band nearby can outweigh that state.", "The rest of the states lies in shells that aren't named, such as most elements' outer s, or in no orbital, as between the atoms. Most metals' empty p shells aren't projected on, so their neighbours' counts and shares take in part of that weight.", "The remaining notes are on the crystal's structure and ground state.", "r²SCAN can choose the wrong magnetic order, or give one to a crystal that really has none."], "caution": "The crystal's structure or ground state is in some doubt; see the notes after the results.", "values": {"filled_shells": {"Ag 4d": {"electrons_per_atom": 8.6, "centre_eV": -4.76, "lower_mark_eV": -6.9, "upper_mark_eV": -1.4}, "Zn 3d": {"electrons_per_atom": 9.8, "centre_eV": -3.98, "lower_mark_eV": -5.5, "upper_mark_eV": -1.6}, "F 2p": {"electrons_per_atom": 5.6, "centre_eV": -2.88, "lower_mark_eV": -5.7, "upper_mark_eV": -1.3}}, "shares_within_0.3_eV_of_the_valence_band_top_percent": {"F 2p": 60, "Ag 4d": 29, "Zn 3d": 8, "the rest": 3}, "shares_within_0.3_eV_of_the_conduction_band_bottom_percent": {"F 2p": 57, "Ag 4d": 37, "Zn 3d": 3, "the rest": 3}, "shares_of_the_highest_filled_state_percent": {"F 2p": 60, "Ag 4d": 29, "Zn 3d": 7, "the rest": 3}, "shares_of_the_lowest_empty_state_percent": {"F 2p": 56, "Ag 4d": 41, "the rest": 3}}, "structure": {"cell": {"a": 5.055, "c": 13.852}, "sites": [["Ag", "3a", 0, 0, 0], ["Zn", "3b", 0, 0, 0.5], ["F", "18f", 0, 0.3606, 0.2494]], "relaxed_in": "r²SCAN", "starting_structure": "a calculated one from the Alexandria database"}, "ground_state": {"method": "r²SCAN", "program": "our DFT code", "energy_above_hull_meV_per_atom": 2, "magnetic_order": "antiferromagnetic"}, "notes_on_the_results": {"notes": ["The remaining notes are on the crystal's structure and ground state.", "In its magnetic order, a distortion strains the crystal by up to 2.1% and shifts atoms by up to 0.07 Å, which is averaged out in the structure that is given.", "Without a U, the gap in r²SCAN of a compound with moments on an open d shell can be several times too narrow."]}, "run_times": {"this_property": ["Our DFT code, r²SCAN single point with density of states (16 atoms, 144 k-points, 880-point k-mesh for the density of states, spin-polarised): 84 s on 16 vCPUs (AMD EPYC)."]}}